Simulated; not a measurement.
{"formula": "HfFe8Al3", "space_group": "P3m1", "property": "magnetic ground state among collinear orders", "method": {"name": "r²SCAN", "program": "dft", "known_error": "On metals of V to Ni other than oxides and halides in our tests, it told rightly whether a magnet has a net moment or is an antiferromagnet in 82 of 96, made strong magnets' net moments 14% too large on average, and gave moments to 13 of 22 that have no magnetic order. Its competing phases and elements may have used any of our builds. Put on one zero, their energies agreed within 0.13 meV per atom in nine of ten, but about one magnetic run in fifty ended in another state."}, "notes": ["The moments are spins alone, and a site's is that within a sphere whose radius is about 0.4 of its atom's shortest bond.", "A label such as Fe1 counts that element's sites, in the structure's order.", "The values with spin–orbit coupling rest on a further run, with no atom moved and the spins started along c. All the others leave it out.", "r²SCAN puts the magnetic metals Cr, Fe and Co too low in energy beside many of their compounds, so one that has been made can seem unstable, most of all where that element is among its competing phases.", "Plain r²SCAN's moments in the antiferromagnetic metals that we tested were about right where the measured ones are large, but 1 to 2 μB too high where those are about 2 μB or less. Plain r²SCAN also gives moments, small or large, to many metals that have no magnetic order."], "caution": "Some of these results are doubtful; see the notes after them.", "values": {"magnetic_order": "antiferromagnetic", "kind_of_order_is_decided_in_this_method": true, "net_moment_μB_per_formula_unit": 0.0, "site_moments_μB": {"Hf": [0.47, -0.47], "Fe1": [2.48, -2.48], "Fe2": [2.42, -2.42], "Fe3": [2.42, -2.42], "Fe4": [2.36, -2.36], "Al2": [0.13, -0.13], "Al3": [0.06, -0.06]}, "with_spin_orbit": {"sizes_of_spin_moments_μB": {"Hf": 0.47, "Fe": {"from": 2.36, "to": 2.48}}}, "without_it_on_the_same_k_points": {"sizes_of_spin_moments_μB": {"Hf": 0.47, "Fe": {"from": 2.36, "to": 2.48}}}, "list_of_orders": [{"order": "the ground state's order (spins opposed in all of the Fe2–Fe4 pairs at 2.38 Å, none of the Fe2–Fe3 pairs at 2.40 Å, none of the Fe1–Fe3 pairs at 2.42 Å and none of the Fe1–Fe4 pairs at 2.44 Å)", "energy_meV_per_magnetic_atom": -0.2}, {"order": "parallel spins", "energy_meV_per_magnetic_atom": 0}, {"order": "spins opposed in none of the Fe2–Fe4 pairs at 2.38 Å, all of the Fe2–Fe3 pairs at 2.40 Å, none of the Fe1–Fe3 pairs at 2.42 Å and none of the Fe1–Fe4 pairs at 2.44 Å", "energy_meV_per_magnetic_atom": 24}]}, "structure": {"cell": {"a": 4.846, "c": 7.76}, "sites": [["Hf", "1a", 0, 0, 0], ["Fe", "1b", "1/3", "2/3", 0.0662], ["Fe", "1b", "1/3", "2/3", 0.5629], ["Fe", "3d", 0.1641, 0.8359, 0.3212], ["Fe", "3d", 0.5043, 0.4957, 0.8115], ["Al", "1a", 0, 0, 0.6219], ["Al", "1c", "2/3", "1/3", 0.1384], ["Al", "1c", "2/3", "1/3", 0.5027]], "relaxed_in": "r²SCAN", "starting_structure": "a calculated one from the Alexandria database"}, "ground_state": {"method": "r²SCAN", "program": "dft", "energy_above_hull_meV_per_atom": 116}, "notes_on_the_results": {"notes": ["By their coarse meshes of k-points, the list's energies can be several meV off.", "Spins are parallel out to 2.39 Å, and opposed in all of the Fe2–Fe4 pairs at 2.40 Å and in none of the Fe1–Fe3 pairs at 2.44 Å.", "This is the lowest state found from 20 collinear starts. The list's distances and energies, per Fe, are from rougher runs with fewer k-points, on the structure relaxed from parallel spins. With the two compared states relaxed and with the full k-points, this state lies 5.6 meV per Fe below parallel spins. The list leaves out further states, from +39 up."]}}